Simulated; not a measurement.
{"material": "Ruddlesden–Popper Ba₄Zr₃O₁₀, stress-free", "wanted": "its permittivity, soft modes and gap, as a capacitor's dielectric", "series": ["Ruddlesden–Popper A₄Zr₃O₁₀, stress-free: A changes", "Ruddlesden–Popper Ba₄M₃O₁₀, stress-free: M changes", "Ruddlesden–Popper Baₙ₊₁ZrₙO₃ₙ₊₁, stress-free: n changes"], "method": "Plane-wave PAW DFT in VASP 6.6.1 (a patched build, r10 and r13), at 0 K and without spin, in a neutral periodic cell, Ba₈Zr₆O₂₀. It has a cutoff of 600 eV, mostly the GW potentials, a correction for Pulay stress, and 16 k-points, moved a quarter of a step off Γ. The learned potential PET-MAD searched for distortions from 34 shaken starts, and PBEsol relaxed its lowest minimum. Each functional relaxed the atoms and the lattice itself, and went on downhill wherever a vibration at Γ was unstable, alone or with a strain, whose stiffness was taken from the learned potential. So only distortions with this cell's period were tried. Force constants are by central differences: along all 99 directions in PBEsol, and along the soft and polar ones (24 in r²SCAN+rVV10 and 24 in the LDA) in the others, with PBEsol's between the rest. Optical permittivities and Born charges are by perturbation theory, which VASP doesn't have for meta-GGAs. So each permittivity that is labelled r²SCAN+rVV10 has that functional's structure and forces, but PBEsol's optical part and Born charges on that structure. For fields of 1 MV/cm, the atoms are relaxed at fixed strain under the field's forces on their zero-field Born charges, with the symmetry that the field leaves. Gaps are on a finer mesh through Γ. A hybrid's is for the r²SCAN+rVV10 structure, as PBEsol's gap there plus the hybrid's change from it on a coarse mesh. The dielectric-dependent hybrid is PBE0 with its share of exact exchange set to 1 over PBEsol's mean optical permittivity there. In the LDA the force constants and the relaxations in a field have a real-space grid twice as fine as the structure's, since the force on Zr is sensitive to it.", "definitions": "Permittivities are relative and at fixed strain, for one domain with classical ions at 0 K, and have no part from moving walls, hopping defects or carriers. a, b and c are the conventional axes of the ideal Ruddlesden–Popper structure, as this cell deforms them. Where it shears them, values along a, b and c are along the three perpendicular directions that lie nearest to them. A mean is a third of the trace. A numerical range is for every force constant being 0.1 eV/Å² stiffer or softer, and a permittivity is given as over a value where a direction that carries a dipole is too flat to resolve. The permittivity between two fields is the change in electric displacement over the change in field, each applied to the relaxed cell. An axis's soft mode is the lowest transverse vibration that gives at least a tenth of the ions' permittivity along it, or else the one that gives most. Where several give about a tenth, a slight change in the forces can change which that is. A negative frequency is an imaginary one. A polar distortion is one that allows a polarisation which the ions on their ideal sites wouldn't, and may be only a dopant's off-centring. Shifts are from the nearest ideal sites, less the anions' mean shift. Their polarisation has no part from the electrons, and includes that of the atoms that move around a dopant or vacancy, which isn't ferroelectricity. Space groups hold within 0.012 Å, and coordinations are Hoppe's effective ones. A cell's framework is the bonds of the cations on Zr's sites, up to 1.3 times each one's mean length. The cell counts as its phase while it keeps most of the ideal framework's bonds, gains few others, and keeps roughly its shape, so it may be tilted, distorted, or rebuilt around a dopant.", "known_errors": ["Against measurements, where the first method is judged by marks that were set beforehand. In these checks alone, a cell with any polar distortion counts as having a 1/ε of 0, since none of the measured crystals is ferroelectric.", "1/ε of zirconates, hafnates, scandates and like perovskites at room temperature, in r²SCAN+rVV10, PBEsol and the LDA: 22 values are off by a mean 10%, 13% and 11%, or with signs −2.5%, −8% and −2.3% (mark 20%). That passes.", "1/ε between undoped oxides or their axes, in r²SCAN+rVV10, PBEsol and the LDA: 20 changes are off by 23%, 24% and 26% of their mean size (mark 50%); the sign is right in 20, 20 and 20 of 20 (mark 80%). That passes. Scored again afterwards, with each polar cell's own permittivity: 20 changes are off by 24%, 26% and 26% of their mean size; the sign is right in 20, 19 and 20 of 20.", "The permittivity in a field has no check against measurements for such oxides.", "Undoped oxides' soft modes at room temperature, in r²SCAN+rVV10, PBEsol and the LDA: 11 values are off by a mean 17%, 27% and 15%, or with signs −14%, −27% and −9% (mark 15%). That misses.", "Undoped oxides' lattice constants at room temperature, in r²SCAN+rVV10, PBEsol and the LDA: 12 values are off by a mean 0.2%, 0.3% and 1.2%, or with signs −0.2%, −0.3% and −1.2% (mark 0.5%). That passes.", "Undoped oxides' optical permittivity, which for the first method is PBEsol's on its structure, in r²SCAN+rVV10, PBEsol and the LDA: 7 values are off by a mean 15%, 16% and 15%, or with signs 15%, 16% and 15% (mark 10%). That misses.", "Undoped oxides' gaps, mostly optical ones, in HSE06, the dielectric-dependent hybrid, r²SCAN+rVV10, PBEsol and the LDA: 18 values are off by a mean 8%, 6%, 29%, 42% and 40%, or with signs −2.6%, 3.0%, −29%, −42% and −40% (mark 10%); 11 changes are off by 38%, 20%, 38%, 48% and 43% of their mean size (mark 50%); the sign is right in 10, 11, 10, 9 and 10 of 11 (mark 80%). That passes.", "A ferroelectric cell's permittivity is that of one frozen domain. So a dopant or strain that makes it more polar can lower it here, and yet raise it at room temperature, by bringing the Curie point nearer. No such permittivity has a check against measurements.", "A finer k-mesh moved a soft mode's force constant by up to 0.1 eV/Å² in rutile, anatase and SrTiO₃, which is about 3% of a permittivity of 100, and 30% of one of 1,000. Equivalent axes can differ by as much. Four cases were repeated whole on finer meshes, which moved their gaps by under 1%.", "In the first 63 repeats in Quantum ESPRESSO, with other potentials, PBEsol's 1/ε differed by a median 3%. Soft crystals differed more: KTaO₃'s permittivity was about 330 here and 2,500 there, and BaO's 109 and 75.", "The learned potential slightly favours polar forms. Of the first 135 cells that were searched again from another seed, two ended lower, by 1 and 4 meV per formula unit. "], "doubts": ["Some of these results are doubtful; see the notes after them."], "static_permittivity_along_a_b_c": {"r²SCAN+rVV10": [44.7, 44.7, 27.5], "PBEsol": [52.7, 52.7, 30.0], "LDA": [47.4, 47.4, 28.1]}, "mean_static_permittivity": {"r²SCAN+rVV10": 39.0, "PBEsol": 45.1, "LDA": 41.0}, "principal_static_permittivities": {"r²SCAN+rVV10": [27.5, 44.7, 44.7], "PBEsol": [30.0, 48.1, 57.4], "LDA": [28.1, 41.8, 53.0]}, "optical_permittivity_along_a_b_c": {"PBEsol on the r²SCAN+rVV10 structure": [4.74, 4.74, 4.78], "PBEsol": [4.75, 4.75, 4.77], "LDA": [4.74, 4.74, 4.77]}, "along b (the most polarisable axis in PBEsol)": {"static_permittivity's_numerical_range": {"r²SCAN+rVV10": [43.0, 46.5], "PBEsol": [50.3, 55.5], "LDA": [45.4, 49.7]}, "permittivity_between_fields_of_±1_MV_per_cm": {"r²SCAN+rVV10": 44.4, "PBEsol": 52.7, "LDA": 47.4}, "polarisation_gained_in_each_field_uC_per_cm2": {"r²SCAN+rVV10": [3.84, 3.84], "PBEsol": [4.58, 4.58], "LDA": [4.11, 4.11]}, "energy_stored_in_each_field_J_per_cm3": {"r²SCAN+rVV10": [1.92, 1.92], "PBEsol": [2.28, 2.28], "LDA": [2.04, 2.04]}}, "soft_mode_along_a_b_c_per_cm": {"r²SCAN+rVV10": [111, 111, 134], "PBEsol": [96, 96, 126], "LDA": [101, 101, 133]}, "its_share_of_the_ions'_permittivity": {"r²SCAN+rVV10": [0.57, 0.57, 0.43], "PBEsol": [0.37, 0.37, 0.46], "LDA": [0.38, 0.38, 0.45]}, "the_cell's_lowest_and_highest_optical_vibration_per_cm": {"PBEsol": [18, 782]}, "gap_eV": {"r²SCAN+rVV10": 3.72, "PBEsol": 3.2, "LDA": 3.22, "HSE06": 4.72, "dielectric-dependent hybrid": 5.1}, "dielectric-dependent_hybrid's_share_of_exact_exchange": 0.21, "space_group": {"r²SCAN+rVV10": "I4/mmm", "PBEsol": "Cmce", "LDA": "Cmce"}, "a_b_c_A": {"r²SCAN+rVV10": [4.193, 4.193, 30.173], "PBEsol": [4.182, 4.182, 29.983], "LDA": [4.15, 4.15, 29.73]}, "angles_deg": {"r²SCAN+rVV10": [90.0, 90.0, 90.0], "PBEsol": [90.0, 90.0, 90.1], "LDA": [90.0, 90.0, 90.2]}, "volume_per_formula_unit_A3": {"r²SCAN+rVV10": 265.23, "PBEsol": 262.23, "LDA": 256.06}, "mean_polar_shift_of_Zr_along_a_b_c_A": {"r²SCAN+rVV10": [0.0, 0.0, 0.0], "PBEsol": [0.0, 0.0, 0.0], "LDA": [0.0, 0.0, 0.0]}, "mean_angle_at_the_anions_that_join_octahedra_deg": {"r²SCAN+rVV10": 179.2, "PBEsol": 174.1, "LDA": 172.9}, "saddles_that_it_left": {"PBEsol": ["I4/mmm, with a vibration of 50i per cm, for a gain of 5.40 meV per formula unit"]}, "what_explains_them_in_r²SCAN+rVV10": {"by_element": {"Ba": {"mean_bond_A": 2.914, "shortest_bond_A": 2.627, "coordination": 10.3, "largest_shift_A": 0.06, "mean_PBEsol_born_charge_along_a_b_c_e": [2.65, 2.65, 2.88]}, "Zr": {"mean_bond_A": 2.099, "shortest_bond_A": 2.089, "coordination": 6.0, "largest_shift_A": 0.05, "mean_PBEsol_born_charge_along_a_b_c_e": [6.02, 6.02, 5.7]}, "O": {"largest_shift_A": 0.05, "mean_PBEsol_born_charge_along_a_b_c_e": [-2.86, -2.86, -2.86]}}, "framework's_bonds": {"ideal": 36, "lost": 0, "new": 0}, "valence_edge": {"over_the_mean_potential_at_the_oxygen_cores_eV": 121.6, "elements'_shares": {"O": 0.99}}, "conduction_edge": {"over_the_mean_potential_at_the_oxygen_cores_eV": 125.32, "elements'_shares": {"Zr": 0.89, "Ba": 0.07}}}, "r²SCAN+rVV10_structure": {"cell_A": [[4.193, 4.193, 0.0], [4.193, -4.193, 0.0], [-2.096, -2.096, -15.086]], "fractional_positions": {"Ba": "0.2038 0.5000 0.4076; 0.0689 0.5000 0.1379; 0.7038 0.0000 0.4076; 0.2962 0.0000 0.5924; 0.5689 0.0000 0.1379; 0.4311 0.0000 0.8621; 0.7962 0.5000 0.5924; 0.9311 0.5000 0.8621", "Zr": "0.3601 0.5000 0.7202; 0.1399 0.0000 0.2798; 0.8601 0.0000 0.7202; 0.0000 0.0000 0.0000; 0.6399 0.5000 0.2798; 0.5000 0.5000 0.0000", "O": "0.1111 0.2500 0.7221; 0.1111 0.7500 0.7221; 0.2909 0.5000 0.5818; 0.4305 0.5000 0.8609; 0.3889 0.2500 0.2779; 0.6111 0.2500 0.7221; 0.2091 0.0000 0.4182; 0.7909 0.0000 0.5818; 0.0695 0.0000 0.1391; 0.9305 0.0000 0.8609; 0.2500 0.2500 0.0000; 0.3889 0.7500 0.2779; 0.6111 0.7500 0.7221; 0.2500 0.7500 0.0000; 0.8889 0.7500 0.2779; 0.8889 0.2500 0.2779; 0.7091 0.5000 0.4182; 0.5695 0.5000 0.1391; 0.7500 0.7500 0.0000; 0.7500 0.2500 0.0000"}}, "notes_on_the_results": {"doubts": ["In PBEsol and the LDA a vibration is so flat that the space group, and the directions of any tilts or polarisation, aren't settled."]}, "run_times": ["a search with the learned potential PET-MAD, 3 runs (16 to 34 atoms): 40 to 88 s each on 16 vCPUs (AMD EPYC, Intel Xeon).", "PBEsol relaxation in VASP, 3 runs (34 atoms): 372 to 1,091 s each on 32 vCPUs (AMD EPYC, Intel Xeon).", "PBEsol forces on displaced atoms in VASP, 6 runs (34 atoms): 1,113 to 1,740 s each on 32 vCPUs (AMD EPYC, Intel Xeon).", "r²SCAN+rVV10 relaxation in VASP, 2 runs (34 atoms): 2,056 to 2,270 s each on 32 vCPUs (AMD EPYC).", "PBEsol permittivity and Born charges by perturbation theory in VASP, 2 runs (34 atoms): 2,631 to 3,105 s each on 32 vCPUs (AMD EPYC, Intel Xeon).", "r²SCAN+rVV10 forces on displaced atoms in VASP, 5 runs (34 atoms): 1,006 to 1,383 s each on 32 vCPUs (AMD EPYC, Intel Xeon).", "LDA relaxation in VASP, 2 runs (34 atoms): 725 to 844 s each on 32 vCPUs (AMD EPYC, Intel Xeon).", "LDA forces on displaced atoms in VASP, 4 runs (34 atoms): 889 to 2,183 s each on 32 vCPUs (AMD EPYC, Intel Xeon).", "r²SCAN+rVV10 relaxation under constant forces in VASP (34 atoms): 1,388 s on 32 vCPUs (Intel Xeon).", "r²SCAN+rVV10 levels on a fine mesh in VASP (34 atoms): 298 s on 32 vCPUs (Intel Xeon).", "PBEsol relaxation under constant forces in VASP (34 atoms): 600 s on 32 vCPUs (AMD EPYC).", "PBEsol levels on a fine mesh in VASP, 2 runs (34 atoms): 171 to 174 s each on 32 vCPUs (AMD EPYC, Intel Xeon).", "LDA permittivity and Born charges by perturbation theory in VASP (34 atoms): 3,378 s on 32 vCPUs (AMD EPYC).", "LDA relaxation under constant forces in VASP (34 atoms): 434 s on 32 vCPUs (Intel Xeon).", "LDA levels on a fine mesh in VASP (34 atoms): 211 s on 32 vCPUs (AMD EPYC).", "HSE06 single point in VASP, 3 runs (16 to 34 atoms): 317 to 1,171 s each on 32 vCPUs (AMD EPYC, Intel Xeon).", "dielectric-dependent hybrid single point in VASP (34 atoms): 1,168 s on 32 vCPUs (AMD EPYC).", "PBEsol relaxation in VASP, 6 runs (16 to 20 atoms): 161 to 1,376 s each on 16 vCPUs (AMD EPYC, Intel Xeon).", "PBEsol forces on displaced atoms in VASP, 2 runs (16 to 20 atoms): 486 to 1,087 s each on 16 vCPUs (AMD EPYC).", "r²SCAN+rVV10 relaxation in VASP, 3 runs (16 to 20 atoms): 866 to 1,271 s each on 16 vCPUs (AMD EPYC, Intel Xeon).", "PBEsol permittivity and Born charges by perturbation theory in VASP, 2 runs (16 to 20 atoms): 784 to 1,070 s each on 16 vCPUs (AMD EPYC).", "r²SCAN+rVV10 forces on displaced atoms in VASP, 4 runs (16 to 20 atoms): 663 to 1,448 s each on 16 vCPUs (AMD EPYC).", "LDA relaxation in VASP, 2 runs (16 to 20 atoms): 287 to 296 s each on 16 vCPUs (AMD EPYC).", "LDA forces on displaced atoms in VASP, 2 runs (16 to 20 atoms): 439 to 508 s each on 16 vCPUs (AMD EPYC).", "PBEsol levels on a fine mesh in VASP, 2 runs (16 to 20 atoms): 147 to 188 s each on 16 vCPUs (AMD EPYC, Intel Xeon)."]}